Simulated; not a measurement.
{"formula": "Ba2Sn2Ge", "space_group": "C2/m", "property": "Bader charges", "method": {"name": "r²SCAN, with Bader's analysis of the density", "program": "our DFT code", "known_error": "In our tests on over 100 crystals, our DFT code's and VASP's mean charges of an element differed by 0.01 e in the median, and by about 0.3 e at most, in perchlorates, where our DFT code's match a calculation with all the electrons."}, "notes": ["Sites are numbered by element in the order of the structure's list, and are given only where an element's atoms differ by 0.05 e or more.", "A Bader charge is not an oxidation state: in a salt it's usually smaller, and in an alloy it also counts how the atoms share the space.", "Our own script averages the atoms' charges, and gives any maximum of the density on a bond between two like atoms of a non-metal or metalloid to those atoms.", "Electrons between the atoms, as in an electride, count as an atom's unless the density has a maximum there.", "The values leave out spin–orbit coupling."], "values": {"mean_charges_e": {"Ba": 1.18, "Sn": -0.8, "Ge": -0.76}, "charges_of_unlike_sites_e": {"Sn1": -0.48, "Sn2": -1.12}, "mean_basin_volumes_Å3": {"Ba": 31.1, "Sn": 39.9, "Ge": 29.5}}, "structure": {"cell": {"a": 12.808, "b": 5.184, "c": 11.587, "beta": 116.84}, "sites": [["Ba", "4i", 0.0069, 0, 0.165], ["Ba", "4i", 0.1818, 0, 0.6127], ["Sn", "4i", 0.3073, 0, 0.9429], ["Sn", "4i", 0.4755, 0, 0.6152], ["Ge", "4i", 0.2913, 0, 0.1732]], "relaxed_in": "r²SCAN", "starting_structure": "a calculated one from the Alexandria database"}, "ground_state": {"method": "r²SCAN", "program": "our DFT code", "energy_above_hull_meV_per_atom": 114, "magnetic_order": "none"}, "run_times": {"this_property": ["Our DFT code, r²SCAN single point with Bader charges (10 atoms, 288 k-points): 14 s on 16 vCPUs (AMD EPYC)."]}}